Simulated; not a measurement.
{"formula": "CsH2PO2", "space_group": "Pnma", "property": "lattice thermal conductivity", "of": {"temperature_K": 600}, "method": {"name": "the phonons' Boltzmann equation with three-phonon, four-phonon and isotope scattering, and wave-like tunnelling between branches, on forces from r²SCAN", "program": "The DFT code, phono3py 4.13 and FourPhonon 1.3, with our own scripts for the force constants", "known_error": "In our tests near 300 K, some in PBEsol, crystals that were too anharmonic for this method or had imaginary modes came out at 0.3 to 4 times the measured value."}, "notes": ["Wavevectors q are in the reciprocal axes of the conventional cell.", "The remaining notes are on the crystal's structure and ground state.", "The gap in r²SCAN is typically 20 to 30% too narrow, by our tests."], "caution": "Some of these results are doubtful; see the notes after them.", "values": {"conductivity_W_per_m_K": null}, "structure": {"cell": {"a": 8.386, "b": 6.719, "c": 7.878}, "sites": [["Cs", "4c", 0.1317, 0.25, 0.1393], ["H", "4c", 0.2456, 0.25, 0.551], ["H", "4c", 0.4833, 0.25, 0.9424], ["P", "4c", 0.1167, 0.25, 0.6693], ["O", "8d", 0.1194, 0.057, 0.766]], "relaxed_in": "r²SCAN", "starting_structure": "a measured one from the Crystallography Open Database"}, "ground_state": {"method": "r²SCAN", "program": "dft", "energy_above_hull_meV_per_atom": 41, "magnetic_order": "none"}, "notes_on_the_results": {"notes": ["The conductivity isn't settled, since at 600 K the calculated widths of its phonons are on average 87.6% of their frequencies, counting none as over 100%, and we trust this perturbation theory only up to 8%. Without four-phonon scattering, whose calculated rates are unsure once they are so high, the mean width would be 9.9%. The fitted force constants give no imaginary phonon.", "The solution itself came to 3.83 W/(m K), as a mean over directions. That and the figures below may be far off, and count as no values. In our tests, crystals that were too anharmonic mostly came out at 0.4 to 0.9 times their measured conductivities, but CuI at 4 times. The force constants were fitted to the forces in 58 randomly displaced supercells, with Born charges found by perturbation theory with r²SCAN.", "By direction, the solution came to 3.56 W/(m K) along a, 4.23 along b and 3.71 along c.", "The heat capacity is 1.72 MJ/(m³ K). In displacements as large as classical thermal motion's, the cubic forces are 24% of the harmonic ones. The strongest bonds set that figure, which says little of a loosely held atom. Over all the modes, most of which carry little heat, the phonons' widths are on average 87.6% of their frequencies, and would be 9.9% without four-phonon scattering. Four-phonon collisions make 88% of the scattering of those that carry the heat.", "Half of the heat is carried by phonons below 21 cm⁻¹, and nine tenths below 468, in a spectrum that reaches 2335 and whose widest gap runs from 1252 to 2279. Half is carried by free paths of over 0.51 nm, in modes that hold 0.34% of the heat capacity. Half is carried by phonons that are faster than 1.1 km/s, and half by those that live longer than 0.38 ps. These medians follow whichever modes still carry the heat, so more scattering can raise them.", "By frequency, in steps of 50 cm⁻¹ from zero, the shares of the heat are 78, 8, 1, 0, 0, 0, 0, 0, 0 and 10%, with 3% above 500. By branch, counted from the lowest at each wavevector, the first 6 carry 8, 32, 24, 2, 3 and 2%, and the other 66 together 29%.", "These are the 8 modes with the largest shares of the heat on this mesh of 245 wavevectors, each with its number of equivalent wavevectors, its frequency, speed and lifetime, and their joint share: branch 2 at q = (0, 1/7, 0), ×2, 8 cm⁻¹, 1.1 km/s, 3.5 ps, 7.0%; branch 2 at q = (1/5, 0, 0), ×2, 7 cm⁻¹, 0.91 km/s, 3.8 ps, 6.3%; branch 2 at q = (0, 0, 1/7), ×2, 6 cm⁻¹, 1.1 km/s, 4.0 ps, 6.0%; branch 3 at q = (0, 0, 1/7), ×2, 14 cm⁻¹, 2.2 km/s, 0.84 ps, 5.7%; branch 3 at q = (0, 1/7, 0), ×2, 21 cm⁻¹, 2.3 km/s, 0.59 ps, 5.3%; branch 3 at q = (1/5, 0, 0), ×2, 17 cm⁻¹, 1.9 km/s, 0.56 ps, 3.9%; branch 3 at q = (1/5, 0, 1/7), ×4, 20 cm⁻¹, 1.8 km/s, 0.34 ps, 3.6%; branch 2 at q = (0, 1/7, 1/7), ×4, 14 cm⁻¹, 1.5 km/s, 0.44 ps, 2.9%. The modes nearest Γ also stand for the longer waves that the mesh misses, so their shares, and those of the lowest frequencies, depend on the mesh. The four-phonon rates are sampled at random, so the lifetime and share of a mode that is scattered mostly that way can be far off.", "It would be 9% higher without four-phonon scattering, the same with one isotope of each element, and the same by relaxation times. Tunnelling between modes gives 100% of it, or 3.8 W/(m K), which is left out of the shares of the heat above. In grains of 100 nm, whose walls scatter every phonon, it is 3.83 W/(m K), or 100% as much. That includes 3.8 W/(m K) of tunnelling, which was calculated again with the walls' scattering added to the modes' widths. Of the heat in those grains, tunnelling aside, half is carried below 21 cm⁻¹ and nine tenths below 468, and the lowest three branches carry 64%. With tunnelling, the conductivity within such a grain is 3.56 W/(m K) along a, 4.23 along b and 3.71 along c. Tunnelling isn't calculated again for the mean values without four-phonon scattering and with one isotope of each element, but is held at 3.8 W/(m K).", "By the fitted force constants, the lowest optical mode at Γ is 28 cm⁻¹, moving the atoms mostly along b, with 56% of its kinetic energy on Cs, 23% on P and 19% on O; and the lowest mode of the waves that double the cell, at q = (1/2, 0, 0), is 18 cm⁻¹, moving the atoms mostly along c, with 69% of its kinetic energy on Cs, 15% on O and 15% on P. Under 40 cm⁻¹ the fit can be off by tens of cm⁻¹, and can hide a weak instability. A mode can be low because its atoms are heavy, so these shares needn't show which atom is held most loosely.", "At 600 K its phonons are strongly damped. Heat then also shifts their frequencies, which is left out, and can change the value by a third or more. The widths and the four-phonon share may be too high, and the conductivity too low, since the crystal has stiff bonds, with phonons up to 2335 cm⁻¹, and where such bonds swing, as in a molecular ion, this method can overstate four-phonon scattering. Hydrogen's zero-point motion is large, and its effect on the force constants is left out. In our test, r²SCAN gave LiH 1.5 times its measured conductivity, and NaH 3 times a pressed pellet's.", "A separate calculation of its harmonic spectrum, by frozen waves, found no imaginary mode at its own wavevectors."]}, "run_times": {"this_property": ["Drawing of randomly displaced supercells: 2 s on 4 vCPUs (AMD EPYC).", "r²SCAN single point, 62 runs: from 5 s (96 atoms, 2 k-points) to 22 s (120 atoms, 6 k-points) on 16 vCPUs (AMD EPYC), summing to 13 min.", "r²SCAN DFPT permittivity and Born charges with their ground state (24 atoms, 24 k-points, further k-points of its own for the field's response): 8 s on 16 vCPUs (AMD EPYC).", "phono3py and FourPhonon, phonon Boltzmann transport with three-phonon scattering and randomly sampled four-phonon processes, after a fit of force constants to given forces (24 atoms, 245 three-phonon q-points): 6.5 min on 16 vCPUs (AMD EPYC).", "Together these used 5.1 vCPU-hours."]}}